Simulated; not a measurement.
{"property": "core-level binding energies and their shifts (XPS)", "surface": "hydroxylated monoclinic HfO₂(-111), with 2.3 terminal OH and 2.3 bridging OH per nm²", "species": "HBr (hydrogen bromide), after a reaction on the surface. It is split into Br (bonded to the surface's Hf) and H (bonded to the surface's O). Within the adsorbate 1 Br–H bond opened. Within the slab 1 Hf–O bond opened and 1 Hf–O bond formed.", "structure_from": "r²SCAN+rVV10 in our DFT code relaxed it, after a search with a learned potential. That search was for the whole adsorbate and met this product on the way, so other products may lie lower, and the barrier to it wasn't calculated. In that functional it lies at -1.86 eV from the clean slab and the free adsorbate.", "series": ["Core levels of the products of the adsorption of the hydrides of Ge, As, Se and Br on hydroxylated monoclinic HfO₂(-111), with 2.3 terminal OH and 2.3 bridging OH per nm², changing the element", "Core levels of the products of the adsorption of the hydrogen halides on hydroxylated monoclinic HfO₂(-111), with 2.3 terminal OH and 2.3 bridging OH per nm², changing the halogen", "Core levels of the products of the adsorption of HBr on hydroxylated crystalline oxides, changing the oxide", "Core levels of the products of the adsorption of HBr on hydroxylated HfO₂, changing its form and face", "Core levels of the products of the adsorption of HBr on the metals, nitrides and oxides that meet in selective deposition, changing the surface", "Core levels of the products of the adsorption of HBr on monoclinic HfO₂(-111), changing how the surface is ended"], "slab": "The slab was cut from the bulk crystal, with 3 trilayers, of which the lowest is held. Water was split on it, at places that were sought with the learned potential PET-MAD and ranked in r²SCAN+rVV10. Its back has the same ending, which is held too. Here its cell has 13 H, 78 O, 36 Hf and Br in all, on 1.31 nm², which makes 0.76 of the added species per nm². A terminal OH can lean over to bridge two Hf at almost no change of energy, so an adsorbate can move it. On the like face of ZrO₂ every OH is bridging.", "definition": "A binding energy is the energy that takes one electron out of that atom's core shell, with the other electrons relaxed and the nuclei held, as in the main line of an X-ray photoelectron spectrum (XPS). It counts from the clean face's vacuum level, with the substrate's own lines held where they are on the clean face, as spectra are aligned in practice. A measured spectrum counts from the sample's Fermi level, and so lies several eV lower, so it's the distances between the lines here, the substrate's included, that compare with one. A shift is this line less the other, so that a positive one is a higher binding energy. Its initial-state part is the change in the depth of the shell's Kohn–Sham level without a hole, and its final-state part is the rest, which is negative where the hole is better screened. Satellites, multiplets and vibrations are left out.", "method": "Plane-wave PAW DFT in VASP 6.6.1, in r²SCAN, HSE06 and PBEsol, all on that one structure, with a cutoff of 450 eV, real-space projectors, Gaussian smearing of 0.05 eV, the Γ point, and the Coulomb kernel cut off across the vacuum. The PAW files are H, O, Hf_sv_GW and Br_GW. Each energy is the difference of two self-consistent total energies, with and without the hole (ΔSCF). The hole is spherical and has no spin, and the rest of the core is frozen. The runs have no spin. The electron leaves the slab. Our own classical correction turns the thin slab, with a hole in every cell, into a thick solid with one hole. It treats the hole as a charge in a layered dielectric (after Komsa and Pasquarello, Phys. Rev. Lett. 110, 095505, 2013), whose permittivity is the slab's own answer to a field in r²SCAN. With a hole the bands' fillings are held, with few or no empty bands, so VASP's warnings of too few bands and of their order are expected. The energy is minimised until a step gains under 3 meV, or for at most 16 steps (twice, if those still gain over 30), in PBEsol from the ground state's orbitals, and then in each other functional from the last one's. That aims at the state which grows out of the ground state, though where the hole pulls an empty level down, electrons can drift into it. Charges are Bader's, from critic2, and count the hole's own. They're only a rough guide to a shift, since a hole makes its atom's basin swell, and the border between two atoms of one element moves easily. So a species' gain of Bader electrons overstates what the hole draws from the slab, most of all where its atom is bonded to the surface. A bond here is a distance within about 0.4 Å of the sum of two covalent radii.", "scale": "The calculation gives only differences, so each functional is made to match one measured line of each element, which no shift depends on: Br 3d5/2 at 77.36 eV in HBr gas (as given by Beach, 1985); Hf 4f7/2 at 14.2 eV from the Fermi level in hafnium (as given by the X-Ray Data Booklet), with HSE06 made to match r²SCAN on HfCl4 gas instead; O 1s at 539.9 eV in H2O gas (as given by Ozaki et al., 2016). ", "known_errors": "Our lab check was on OH, water and small molecules on oxides, half of them on TiO₂. r²SCAN missed 14 measured shifts between two lines of one element in one sample by 0.30 eV on average, or 11% of their mean size (HSE06 by 0.31 eV and PBEsol by 0.29 eV), and by 1.1 at most, and had the right sign in 14 of the 14 of 0.2 eV or more. It missed 4 distances between lines of unlike elements by 0.34 eV on average, or 0.16% (HSE06 by 0.26 eV and PBEsol by 0.53 eV), and by 0.5 at most. That met our own marks. It had no case like this one, with such a species on this sort of substrate, so these values' errors may be larger. A transition metal's own line in a compound is less sure: r²SCAN missed 6 measured shifts of Ti, Cr, Fe and Co between gases by 0.45 eV on average, or 18% (HSE06 by 0.30 eV). The scale of Hf is set in a metallic crystal, and carries over to other materials less well. On such scales r²SCAN's binding energies of gases were off from measurements by -0.1 to +0.1 eV for Sn, -1.2 to -0.3 eV for Ti, -1.1 to -0.3 eV for Cr, +0.3 to +0.4 eV for Fe and +0.2 to +0.9 eV for Co (at most 0.3%), and no other element was tested. A distance between such a line and another element's has that error too, and shifts between like compounds should be surer. On the molecules by which we chose the PAW files, r²SCAN's shifts differed on average from those of all-electron PySCF, whose whole core relaxes, by 0.08 eV for Br (3%; 4 molecules; 0.01 eV in the final-state part alone), 0.04 eV for Hf (2%; 3 molecules; 0.25 eV in the final-state part alone) and 0.03 eV for O (2%; 8 molecules; 0.05 eV in the final-state part alone). In tests on a few insulators and semiconductors, a line moved by 0.03 eV on average and 0.16 at most with the holes twice as far apart, at the same coverage (21 holes, in PBEsol); by 0.03 eV on average and 0.10 at most with a thicker slab (9 holes, in PBEsol); by 0.01 eV on average and 0.08 at most with a finer k-mesh (15 holes, in PBEsol); by 0.03 eV on average and 0.13 at most with a cutoff of 600 eV and exact projectors (9 holes, in r²SCAN). Between our thin slabs of one compound, the distance of the substrate's own lines from each other varies by up to about 0.4 eV (0.7 in SrTiO₃). No shift of a surface species from a free molecule was checked against measurements, and such a one also has the error of the face's vacuum level. The lines are for this coverage, and include the field of the species in the other cells. In three PBEsol tests outside metals, a quarter of the coverage moved a line by 0.14 to 0.37 eV, or 14 to 27% of the species' change to the vacuum level. A line also depends on its structure: bonds 0.02 Å shorter moved one molecule's Hf 4f by 0.22 eV.", "substrate": {"about": "Its own lines are of a hole on one atom near the clean slab's middle, which is only 5 Å under its outermost atoms, moved by their initial-state shifts to the mean of that element's atoms there.", "binding_energy_eV": {"Hf 4f7/2": {"r²SCAN": 21.33, "HSE06": 21.31, "PBEsol": 20.97}, "O 1s": {"r²SCAN": 535.2, "HSE06": 535.2, "PBEsol": 535.35}}, "standard_deviation_of_those_atoms'_levels_in_r²SCAN_eV": {"Hf": 0.05, "O": 0.21}, "electronic_permittivity_in_the_slab's_middle_in_r²SCAN": 4.5, "change_of_the_vacuum_level_from_the_clean_face's_in_r²SCAN_eV": 0.23}, "lines": [{"line": "Br 3d5/2", "atom": "Br1", "which_is": "Br, bonded to Hf of the surface", "atoms_like_it_with_itself": 1, "bond_lengths_ang": {"surface Hf": [2.75]}, "hydrogen_bonds": ["accepted from O, 2.44 Å from the H", "accepted from O, 2.21 Å from the H"], "height_over_the_clean_face's_outermost_heavy_atom_ang": 0.7, "binding_energy_eV": {"r²SCAN": 73.75, "HSE06": 73.75, "PBEsol": 73.8}, "shifts": [{"from": "free HBr's Br bonded to H", "eV": {"r²SCAN": -3.61, "HSE06": -3.61, "PBEsol": -3.56}, "initial-state_part_in_r²SCAN_eV": -1.32, "final-state_part_in_r²SCAN_eV": -2.29}], "in_r²SCAN": {"bader_charge_without_and_with_the_hole_e": [-0.69, 0.06], "species'_gain_of_bader_electrons_with_the_hole": 0.25, "correction_for_the_hole's_images_already_included_eV": 2.57}}, {"line": "Hf 4f7/2", "atom": "Hf2", "which_is": "surface Hf bonded to 6 O, and to Br of the species", "atoms_like_it_with_itself": 1, "bond_lengths_ang": {"O": [2.06, 2.12, 2.13, 2.16, 2.17, 2.21], "species Br": [2.75]}, "height_over_the_clean_face's_outermost_heavy_atom_ang": -2.0, "binding_energy_eV": {"r²SCAN": 21.48, "HSE06": 21.47, "PBEsol": 21.11}, "shifts": [{"from": "the substrate's own line", "eV": {"r²SCAN": 0.15, "HSE06": 0.16, "PBEsol": 0.13}, "initial-state_part_in_r²SCAN_eV": 0.15, "final-state_part_in_r²SCAN_eV": 0.0}], "in_r²SCAN": {"bader_charge_without_and_with_the_hole_e": [2.6, 2.71], "correction_for_the_hole's_images_already_included_eV": 2.28}}, {"line": "O 1s", "atom": "O3", "which_is": "surface O bonded to 2 H and Hf", "atoms_like_it_with_itself": 1, "bond_lengths_ang": {"H": [0.97, 0.99], "Hf": [2.29]}, "hydrogen_bonds": ["donated to Br, 2.21 Å from the H"], "height_over_the_clean_face's_outermost_heavy_atom_ang": 0.4, "binding_energy_eV": {"r²SCAN": 538.59, "HSE06": 538.61, "PBEsol": 538.48}, "shifts": [{"from": "the substrate's own line", "eV": {"r²SCAN": 3.39, "HSE06": 3.42, "PBEsol": 3.13}, "initial-state_part_in_r²SCAN_eV": 1.56, "final-state_part_in_r²SCAN_eV": 1.83}], "in_r²SCAN": {"bader_charge_without_and_with_the_hole_e": [-1.32, -0.92], "correction_for_the_hole's_images_already_included_eV": 2.52}}, {"line": "Hf 4f7/2", "atom": "Hf4", "which_is": "surface Hf bonded to 7 O", "atoms_like_it_with_itself": 1, "bond_lengths_ang": {"O": "2.05 to 2.29"}, "height_over_the_clean_face's_outermost_heavy_atom_ang": -1.8, "binding_energy_eV": {"r²SCAN": 21.48, "HSE06": 21.48, "PBEsol": 21.11}, "shifts": [{"from": "the substrate's own line", "eV": {"r²SCAN": 0.16, "HSE06": 0.17, "PBEsol": 0.14}, "initial-state_part_in_r²SCAN_eV": 0.06, "final-state_part_in_r²SCAN_eV": 0.1}], "in_r²SCAN": {"bader_charge_without_and_with_the_hole_e": [2.67, 2.81], "correction_for_the_hole's_images_already_included_eV": 2.25}}], "agreement_of_the_functionals": {"shifts_whose_sign_they_agree_on": 4, "shifts_whose_sign_they_disagree_on": 0, "their_mean_span": "0.10 eV, or 5% of the shifts' mean size"}, "clean_face's_top_atoms'_binding_energies_in_r²SCAN_eV": ["O bonded to H and Hf, 0.0 Å deep: 535.96", "Hf bonded to 7 O, 1.9 Å deep: 21.28", "Hf bonded to 7 O, 2.2 Å deep: 21.59", "O bonded to H and 2 Hf, 0.6 Å deep: 536.22", "O bonded to 3 Hf, 1.3 Å deep: 534.75", "O bonded to 3 Hf, 1.2 Å deep: 535.15", "Hf bonded to 6 O, 1.9 Å deep: 21.52", "O bonded to 4 Hf, 2.8 Å deep: 535.51", "O bonded to 3 Hf, 2.0 Å deep: 534.75", "O bonded to 3 Hf, 1.7 Å deep: 535.11", "O bonded to 3 Hf, 3.2 Å deep: 535.19"], "structure": {"about": "In Å, with z along the outward normal. The atoms with lines are numbered, and the rest of the species and the slab's nearest atoms follow.", "cell_ang": [[11.87, 0.0, 0.0], [-4.945, 11.033, 0.0], [0.0, 0.0, 22.0]], "atoms": ["Br1 0.00 0.00 0.00", "Hf2 0.13 0.29 -2.73", "O3 -2.59 1.77 -0.30", "Hf4 -3.01 1.54 -2.54", "H -2.17 2.65 -0.26", "H -1.89 1.15 0.00", "O -2.94 1.28 -4.57", "O -1.84 -0.27 -2.57", "O 0.53 -1.69 -3.36", "O -4.24 -0.07 -1.90", "O -0.96 2.12 -2.58", "O 2.17 -0.11 -2.15", "O 1.35 1.88 -3.56", "O -3.42 3.62 -2.09", "O -0.24 0.28 -4.91", "O -5.05 1.98 -3.34", "H -0.98 -2.10 -0.78", "H -4.97 3.20 -0.19", "O -1.49 -2.72 -1.34", "Hf 3.14 1.81 -2.41", "Hf 0.88 -1.56 -5.47", "Hf -6.01 0.00 -2.95", "Hf -4.70 2.11 -5.44", "Hf 0.26 3.71 -2.97", "Hf -3.14 -1.89 -2.41", "Hf -5.49 3.94 -2.66", "Hf 2.61 -2.14 -2.65", "Hf 1.04 1.83 -5.72"]}, "run_times": ["the ground state of a slab in VASP, in PBEsol and then r²SCAN and then HSE06, with its answer to a field (128 atoms): 3,197 s on 16 vCPUs (AMD EPYC).", "a core hole of a slab in VASP, in PBEsol and then r²SCAN and then HSE06, 4 runs (128 atoms): 1,930 to 3,038 s each on 16 vCPUs (AMD EPYC, Intel Xeon)."]}